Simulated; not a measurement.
{"formula": "K2Mg2SbP", "space_group": "P4mm", "property": "relaxed structure and formation energy", "method": {"name": "r²SCAN+rVV10", "program": "dft"}, "notes": ["A learned potential took the relaxation's first steps, and DFT finished it. No distortion of lower symmetry was looked for, except any that an order of spins or orbitals brings, so the crystal may be unstable against one.", "The values with spin–orbit coupling rest on a further run, with no atom moved. All the others leave it out.", "The hull is built from a list of measured and predicted phases of these elements, in the same method. Most of those were relaxed by a learned potential and then loosely by DFT, which in a few left the potential's cell as it was.", "A label such as K1 counts that element's sites, in the structure's order.", "Our list of phases has no other structure of this formula, so none was compared.", "The gap in r²SCAN+rVV10 is typically 20 to 30% too narrow, by our tests.", "With spin–orbit coupling a gap in r²SCAN+rVV10 is usually too narrow, so it needn't be nearer the real one than the gap without."], "values": {"formation_energy_eV_per_atom": -0.749, "energy_above_hull_meV_per_atom": 29, "cohesive_energy_eV_per_atom": 2.72, "band_gap_eV": 1.68, "gap_is_direct": false, "least_direct_gap_eV": 1.71, "density_g_per_cm3": 2.77, "volume_Å3_per_atom": 27.95, "magnetic_order": "none", "formation_energy_with_spin_orbit_eV_per_atom": -0.749, "band_gap_with_spin_orbit_eV": 1.54, "least_direct_gap_with_spin_orbit_eV": 1.57, "dimensions_of_bonding": 3, "is_polar": true, "nearest_neighbours_Å": {"Mg–P": 2.68, "Mg–Sb": 2.86, "K–P": 3.51, "K–Sb": 3.51}, "neighbours": {"K1": "4 P at 3.51 Å, 4 Mg at 3.52 Å, 1 Sb at 3.54 Å and 4 K at 3.95 Å", "K2": "4 Sb at 3.51 Å, 1 P at 3.53 Å, 4 Mg at 3.78 Å and 4 K at 3.95 Å", "Mg": "2 P at 2.68 Å, 2 Sb at 2.86 Å, 4 Mg at 3.26 Å and 4 K (2 at 3.52 and 2 at 3.78 Å)", "Sb": "4 Mg at 2.86 Å and 5 K (4 at 3.51 and 1 at 3.54 Å)", "P": "4 Mg at 2.68 Å and 5 K (4 at 3.51 and 1 at 3.53 Å)"}, "lowest_mixture_of_other_formulas": [{"formula": "KMgP", "space_group": "P4/nmm", "share_of_atoms": 0.5, "formation_energy_eV_per_atom": -0.816, "structure_is_from": "the Materials Project"}, {"formula": "KMgSb", "space_group": "P4/nmm", "share_of_atoms": 0.5, "formation_energy_eV_per_atom": -0.742, "structure_is_from": "the Materials Project"}], "energy_above_that_mixture_meV_per_atom": 29}, "structure": {"cell": {"a": 4.612, "c": 7.885}, "sites": [["K", "1a", 0, 0, 0], ["K", "1b", 0.5, 0.5, 0.2832], ["Mg", "2c", 0.5, 0, 0.6631], ["Sb", "1a", 0, 0, 0.4489], ["P", "1b", 0.5, 0.5, 0.836]], "relaxed_in": "r²SCAN+rVV10", "before_relaxation": {"source": "a calculated one from the Open Quantum Materials Database", "space_group": "P4mm", "cell": {"a": 4.638, "c": 8.031}, "sites": [["K", "1a", 0, 0, 0], ["K", "1b", 0.5, 0.5, 0.292], ["Mg", "2c", 0.5, 0, 0.6651], ["Sb", "1a", 0, 0, 0.4508], ["P", "1b", 0.5, 0.5, 0.8354]]}}, "notes_on_the_results": {"notes": ["The formation energy is relative to bcc K, hcp Mg, rhombohedral Sb and black P (measured enthalpies usually start from red P or else from white P, which lies higher).", "No moments survive from a start with parallel spins.", "The band gap is indirect, from Z to Γ. The least direct gap lies at Γ."], "on_the_method": {"known_error": "On compounds with a large volume per atom in our tests, it missed measured formation enthalpies by 0.06 eV per atom and volumes by 1.7% on average. Its competing phases and elements may have used any of our builds. Put on one zero, their energies agreed within 0.13 meV per atom in nine of ten, but about one magnetic run in fifty ended in another state."}}, "run_times": {"relaxation_and_ground_state": ["The learned potential PET-MAD, first guess at the structure, which DFT may not use (6 atoms): 9 s on 4 vCPUs (Intel Xeon).", "r²SCAN+rVV10 single point, 3 runs (6 atoms): from 7 s (36 k-points) to 15 s (216 k-points) on 4 vCPUs (Intel Xeon), summing to 34 s.", "r²SCAN+rVV10 relaxation (6 atoms, 75 k-points, 5 steps): 15 s on 4 vCPUs (Intel Xeon).", "r²SCAN+rVV10 single point with band energies, 2 runs (6 atoms, 75 k-points): 10 s (bands at 12 k-points) and 16 s (bands at 59 k-points) on 4 vCPUs (Intel Xeon).", "r²SCAN+rVV10+SOC single point with band energies (6 atoms, 36 k-points, bands at 11 k-points): 14 s on 4 vCPUs (Intel Xeon).", "r²SCAN+rVV10+SOC single point with band energies (6 atoms, 36 k-points, with a search for the band edges over many further k-points): 5 s on 16 vCPUs (AMD EPYC).", "Together these used 7.9 vCPU-minutes."]}}